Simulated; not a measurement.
{"formula": "CuRhSe2", "space_group": "P2_1/m", "property": "relaxed structure and formation energy", "method": {"name": "r²SCAN", "program": "dft", "known_error": "On compounds other than oxides and halides in our tests, it missed measured formation enthalpies by 0.06 eV per atom and volumes by 1.6% on average. Its competing phases and elements may have used any of our builds. Put on one zero, their energies agreed within 0.13 meV per atom in nine of ten, but about one magnetic run in fifty ended in another state."}, "notes": ["A learned potential took the relaxation's first steps, and DFT finished it. No distortion of lower symmetry was looked for, except any that an order of spins or orbitals brings, so the crystal may be unstable against one.", "The hull is built from a list of measured and predicted phases of these elements, in the same method. Most of those were relaxed by a learned potential and then loosely by DFT, which in a few left the potential's cell as it was.", "In our tests the cohesive energies of 22 transition metals missed by 0.4 eV per atom on average, and a compound carries its elements' errors in proportion.", "A label such as Se1 counts that element's sites, in the structure's order.", "The formation energy is relative to fcc Cu, fcc Rh and trigonal Se.", "Our list of phases has no other structure of this formula, so none was compared.", "r²SCAN puts Cu's and Ag's filled d levels too high, so such a compound's gap is typically 0.6 to 1.1 eV too narrow, and can close."], "caution": "Some of these results are doubtful; see the notes after them.", "structure": {"cell": {"a": 6.432, "b": 3.707, "c": 7.306, "beta": 107.27}, "sites": [["Cu", "2e", 0.1546, 0.25, 0.004], ["Rh", "2e", 0.7508, 0.25, 0.4884], ["Se", "2e", 0.134, 0.25, 0.6864], ["Se", "2e", 0.3439, 0.25, 0.3226]], "relaxed_in": "r²SCAN", "before_relaxation": {"source": "a calculated one from the Alexandria database", "space_group": "P2_1/m", "cell": {"a": 6.517, "b": 3.758, "c": 7.344, "beta": 107.5}, "sites": [["Cu", "2e", 0.1542, 0.25, 0.0047], ["Rh", "2e", 0.7503, 0.25, 0.4869], ["Se", "2e", 0.133, 0.25, 0.6847], ["Se", "2e", 0.3441, 0.25, 0.3259]]}}, "values": {"formation_energy_eV_per_atom": -0.317, "energy_above_hull_meV_per_atom": 106, "cohesive_energy_eV_per_atom": 3.91, "band_gap_eV": 0.32, "gap_is_direct": false, "least_direct_gap_eV": 0.72, "density_g_per_cm3": 6.48, "volume_Å3_per_atom": 20.79, "magnetic_order": "none", "dimensions_of_bonding": 3, "is_polar": false, "nearest_neighbours_Å": {"Cu–Se": 2.28, "Rh–Se": 2.46}, "neighbours": {"Cu": "2 Se at 2.28 Å (153° apart) and 2 Cu at 2.71 Å", "Rh": "6 Se (1 at 2.46, 4 at 2.49 and 1 at 2.54 Å) [RhSe₆ octahedron, angles 83 to 100°]", "Se1": "1 Cu at 2.28 Å and 3 Rh (1 at 2.46 and 2 at 2.49 Å)", "Se2": "1 Cu at 2.28 Å and 3 Rh (2 at 2.49 and 1 at 2.54 Å)"}, "shortest_distances_of_other_pairs_Å": {"Rh–Rh": 3.66, "Cu–Rh": 3.89}, "lowest_mixture_of_other_formulas": [{"formula": "CuRh2Se4", "space_group": "Fd-3m", "share_of_atoms": 0.875, "formation_energy_eV_per_atom": -0.483, "structure_is_from": "the Materials Project"}, {"formula": "Cu", "share_of_atoms": 0.125}], "energy_above_that_mixture_meV_per_atom": 106}, "notes_on_the_results": {"notes": ["With a gap as narrow as this crystal's, r²SCAN can put the wrong valley lowest, as it does in Ge.", "Through its 6 Se, Rh shares edges with 6 Rh. That count leaves out Cu.", "No moments survive from a start with parallel spins.", "The band gap is indirect, from a point near k = (0, 0.15, 0) to a point near k = (0.28, 0.31, −0.4). The least direct gap lies at a point near k = (0.24, 0.28, −0.38). Here k is in the reciprocal axes of the conventional cell."]}, "run_times": {"relaxation_and_ground_state": ["The learned potential PET-MAD, first guess at the structure, which DFT may not use (8 atoms): 16 s on 4 vCPUs (AMD EPYC).", "r²SCAN single point, 3 runs (8 atoms): from 11 s (54 k-points, spin-polarised) to 27 s (256 k-points) on 4 vCPUs, summing to 51 s.", "r²SCAN relaxation (8 atoms, 120 k-points, 5 steps): 8 s on 16 vCPUs (AMD EPYC).", "r²SCAN single point with band energies (8 atoms, 140 k-points, bands at 219 k-points): 9 s on 16 vCPUs (AMD EPYC).", "r²SCAN single point with band energies, 2 runs (8 atoms, 140 k-points): 16 s (bands at 45 k-points) and 23 s (bands at 80 k-points) on 4 vCPUs (Intel Xeon).", "Together these used 12 vCPU-minutes."]}}